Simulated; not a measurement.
{"formula": "GaHfCl5", "space_group": "C2/c", "property": "relaxed structure and formation energy", "method": {"name": "r²SCAN+rVV10", "program": "dft"}, "notes": ["The values with spin–orbit coupling rest on a further run, with no atom moved. All the others leave it out.", "The hull is built from a list of measured and predicted phases of these elements, in the same method. Most of those were relaxed by a learned potential and then loosely by DFT, which in a few left the potential's cell as it was.", "In our tests the cohesive energies of 22 transition metals missed by 0.4 eV per atom on average, and a compound carries its elements' errors in proportion.", "A label such as Cl1 counts that element's sites, in the structure's order.", "Our list of phases has no other structure of this formula, so none was compared.", "The gap of a halide in r²SCAN+rVV10 is typically 25 to 35% too narrow, by our tests."], "values": {"formation_energy_eV_per_atom": -1.721, "energy_above_hull_meV_per_atom": 98, "cohesive_energy_eV_per_atom": 4.05, "band_gap_eV": 2.88, "gap_is_direct": false, "least_direct_gap_eV": 3.02, "density_g_per_cm3": 3.56, "volume_Å3_per_atom": 28.38, "magnetic_order": "none", "formation_energy_with_spin_orbit_eV_per_atom": -1.719, "band_gap_with_spin_orbit_eV": 2.8, "least_direct_gap_with_spin_orbit_eV": 2.94, "dimensions_of_bonding": 3, "is_polar": false, "nearest_neighbours_Å": {"Hf–Cl": 2.4, "Ga–Cl": 2.78}, "neighbours": {"Ga": "5 Cl (2 at 2.78, 2 at 3.04 and 1 at 3.18 Å) [2 more Cl at 3.56 Å]", "Hf": "6 Cl (2 at 2.40, 2 at 2.43 and 2 at 2.52 Å) [HfCl₆ octahedron, angles 87 to 93°]", "Cl1": "2 Hf at 2.52 Å (144° apart) and 1 Ga at 3.18 Å", "Cl2": "1 Hf at 2.43 Å and 1 Ga at 2.78 Å (Hf–Cl–Ga 130°)", "Cl3": "1 Hf at 2.40 Å and 1 Ga at 3.04 Å (Hf–Cl–Ga 142°)"}, "lowest_mixture_of_other_formulas": [{"formula": "HfCl4", "space_group": "P2/c", "share_of_atoms": 0.714, "formation_energy_eV_per_atom": -2.168, "structure_is_from": "the Materials Project"}, {"formula": "GaCl2", "space_group": "C2/m", "share_of_atoms": 0.214, "formation_energy_eV_per_atom": -1.258, "structure_is_by_analogy": true}, {"formula": "Ga", "share_of_atoms": 0.071}], "energy_above_that_mixture_meV_per_atom": 98}, "structure": {"cell": {"a": 11.208, "b": 8.031, "c": 9.608, "beta": 113.25}, "sites": [["Ga", "4e", 0, 0.4928, 0.25], ["Hf", "4a", 0, 0, 0], ["Cl", "4e", 0, 0.0963, 0.25], ["Cl", "8f", 0.0873, 0.2728, 0.9822], ["Cl", "8f", 0.2156, 0.1081, 0.6294]], "relaxed_in": "r²SCAN+rVV10", "before_relaxation": {"source": "a calculated one from the Alexandria database", "space_group": "C2/c", "cell": {"a": 11.608, "b": 8.445, "c": 9.785, "beta": 114.02}, "sites": [["Ga", "4e", 0, 0.491, 0.25], ["Hf", "4a", 0, 0, 0], ["Cl", "4e", 0, 0.0869, 0.25], ["Cl", "8f", 0.0662, 0.2698, 0.9774], ["Cl", "8f", 0.2172, 0.08, 0.6246]]}}, "notes_on_the_results": {"notes": ["DFT reaches this structure both by itself and after a learned potential has taken the relaxation's first steps. No distortion of lower symmetry was looked for, except any that an order of spins or orbitals brings, so the crystal may be unstable against one.", "Through its 5 Cl, Ga shares corners with 6 Hf. Through its 6 Cl, Hf shares corners with 6 Ga and 2 Hf (Hf–Cl–Hf 144°).", "The formation energy is relative to α-Ga, hcp Hf and Cl₂ molecules.", "The GaCl₂ in the mixture lies 30 meV per atom below a measured form, which is in space group Pnna (COD 2107309).", "No moments survive from a start with parallel spins.", "The band gap is indirect, from the zone-boundary point k = (0.5, 0.5, 0) to Γ. The least direct gap lies at Γ. Here k is in the reciprocal axes of the conventional cell."], "on_the_method": {"known_error": "On compounds with a large volume per atom in our tests, it missed measured formation enthalpies by 0.06 eV per atom and volumes by 1.7% on average. Its competing phases and elements may have used any of our builds. Put on one zero, their energies agreed within 0.13 meV per atom in nine of ten, but about one magnetic run in fifty ended in another state."}}, "run_times": {"relaxation_and_ground_state": ["The learned potential PET-MAD, first guess at the structure, which DFT may not use (14 atoms): 13 s on 4 vCPUs (AMD EPYC).", "r²SCAN+rVV10 single point, 2 runs (14 atoms, 30 k-points, spin-polarised): 7 to 8 s each on 16 vCPUs (Intel Xeon).", "r²SCAN+rVV10 single point (14 atoms, 18 k-points): 9 s on 4 vCPUs (Intel Xeon).", "r²SCAN+rVV10 relaxation, 4 runs (14 atoms): from 6 s (18 k-points, 4 steps) to 31 s (128 k-points, 2 steps) on 16 vCPUs (Intel Xeon), summing to 70 s.", "r²SCAN+rVV10 single point with band energies, 2 runs (14 atoms, 30 k-points): 14 s (bands at 39 k-points) and 41 s (bands at 72 k-points) on 16 vCPUs (Intel Xeon).", "r²SCAN+rVV10 single point with band energies (14 atoms, 30 k-points, bands at 15 k-points): 23 s on 4 vCPUs (Intel Xeon).", "r²SCAN+rVV10+SOC single point with band energies (14 atoms, 18 k-points, bands at 10 k-points): 14 s on 16 vCPUs (Intel Xeon).", "Together these used 44 vCPU-minutes."]}}